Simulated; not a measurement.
{"formula": "CsBaVF6", "space_group": "Imma", "property": "phonon spectrum", "method": {"name": "harmonic phonons by finite displacements in r²SCAN+U", "program": "Our DFT code for the forces and phonopy 4.13 for the interpolation, with our own scripts for the force constants and sums", "known_error": "In our tests of r²SCAN, 11 of 136 crystals with a measured structure had an imaginary mode, and in 7 crystals whose lowest mode was at 20i to 73i cm⁻¹, VASP's lay within 9 cm⁻¹ of it."}, "notes": ["The force constants are from frozen waves at 5 distinct wavevectors, on a superlattice that is at least 15 Å across.", "The LO–TO splitting is from Born charges and ε∞ found by perturbation theory in our DFT code with PBEsol+U, on the crystal as relaxed in PBEsol+U, with a U of 2.4 eV on V, so the longitudinal modes and the highest frequency are less sure than the rest.", "The optical frequencies at Γ are without the shift of the longitudinal modes.", "The zone's boundary is listed only where a wave doubles the cell.", "The dispersion's lines are in the reciprocal axes of the conventional cell, and run from Γ up to the wave that doubles the primitive cell. A point with * is interpolated, which is least sure for the lowest branches, and can make a real mode imaginary. At ζ = 0 the longitudinal modes have their shift for that direction.", "A negative frequency is an imaginary one.", "Wavevectors q are in the reciprocal axes of the conventional cell.", "The remaining notes are on the crystal's structure and ground state.", "In our tests on five chlorides and bromides, the gap in r²SCAN with a U was up to 1.5 eV too narrow. We have tested no fluoride, whose gap may be several eV too narrow.", "r²SCAN+U can choose the wrong magnetic order, or give one to a crystal that really has none."], "caution": "Some of these results are doubtful; see the notes after them.", "values": {"has_imaginary_modes": true, "most_imaginary_frequency_cm-1": -38, "most_imaginary_at": "Γ", "highest_frequency_cm-1": 590, "optical_frequencies_at_gamma_cm-1": [-38, 17, 34, 47, 57, 71, 73, 73, 75, 75, 77, 83, 91, 102, 104, 109, 117, 139, 139, 178, 179, 193, 197, 200, 204, 210, 230, 232, 238, 239, 242, 256, 257, 257, 263, 276, 283, 291, 297, 324, 406, 411, 446, 447, 465, 509, 510, 519, 521, 530, 544], "highest_longitudinal_frequency_at_gamma_cm-1": 586, "frequencies_at_zone_boundary_cm-1": {"q = (0, 1/2, 1/2)": [-27, -23, 33, 34, 40, 44, 51, 59, 62, 72, 79, 80, 81, 85, 92, 94, 99, 105, 107, 119, 133, 137, 173, 181, 191, 198, 200, 206, 212, 228, 234, 238, 238, 252, 254, 260, 263, 276, 279, 287, 293, 300, 318, 414, 419, 442, 450, 465, 499, 510, 520, 528, 545, 590], "q = (0, 0, 1)": [-24, -22, 24, 46, 47, 53, 58, 65, 65, 66, 72, 72, 80, 81, 82, 99, 101, 107, 114, 122, 123, 132, 171, 182, 191, 200, 201, 213, 214, 229, 232, 239, 245, 250, 253, 254, 258, 271, 276, 287, 290, 295, 324, 412, 421, 430, 453, 465, 499, 500, 525, 546, 555, 588], "q = (1/2, 0, 1/2)": [21, 32, 36, 42, 47, 47, 57, 62, 62, 68, 69, 71, 72, 79, 83, 91, 96, 113, 116, 123, 151, 154, 158, 165, 182, 196, 217, 218, 220, 221, 225, 234, 247, 248, 256, 256, 267, 269, 270, 280, 286, 323, 346, 362, 420, 426, 462, 463, 519, 528, 532, 539, 548, 549], "q = (1/2, 1/2, 0)": [22, 22, 41, 41, 44, 44, 54, 54, 65, 65, 78, 78, 86, 86, 92, 92, 98, 98, 114, 114, 154, 154, 163, 163, 185, 185, 219, 219, 220, 220, 228, 228, 242, 242, 258, 258, 271, 271, 282, 282, 300, 300, 356, 356, 424, 424, 462, 462, 526, 526, 534, 534, 548, 548]}, "dispersion_cm-1": {"(ζ, 0, 0)": {"ζ = 0": [0, 0, 0, 17, 31, 34, 47, 57, 71, 73, 73, 75, 75, 77, 83, 91, 104, 109, 115, 117, 139, 149, 178, 179, 193, 197, 200, 204, 210, 230, 236, 238, 239, 242, 256, 257, 257, 263, 275, 283, 297, 321, 324, 406, 411, 446, 447, 509, 509, 510, 521, 523, 530, 544], "ζ = 1/2*": [29, 32, 36, 40, 44, 50, 50, 60, 61, 65, 70, 74, 77, 87, 87, 89, 94, 107, 116, 117, 152, 152, 160, 172, 182, 192, 218, 221, 221, 221, 225, 236, 240, 248, 255, 257, 265, 269, 272, 278, 290, 323, 347, 362, 413, 438, 457, 484, 504, 506, 538, 546, 550, 550], "ζ = 1": [-24, -22, 24, 46, 47, 53, 58, 65, 65, 66, 72, 72, 80, 81, 82, 99, 101, 107, 114, 122, 123, 132, 171, 182, 191, 200, 201, 213, 214, 229, 232, 239, 245, 250, 253, 254, 258, 271, 276, 287, 290, 295, 324, 412, 421, 430, 453, 465, 499, 500, 525, 546, 555, 588]}, "(0, ζ, 0)": {"ζ = 0": [-38, 0, 0, 0, 17, 39, 47, 58, 71, 73, 73, 75, 75, 77, 83, 102, 104, 109, 113, 117, 139, 139, 178, 184, 193, 197, 200, 204, 210, 232, 232, 238, 239, 242, 256, 257, 263, 275, 283, 291, 297, 299, 324, 406, 411, 446, 447, 465, 509, 519, 521, 530, 544, 578], "ζ = 1/2*": [-33, -17, 32, 38, 43, 43, 53, 55, 66, 69, 73, 79, 79, 91, 95, 95, 96, 108, 110, 115, 132, 137, 172, 182, 194, 198, 200, 204, 212, 230, 234, 236, 239, 244, 254, 261, 265, 278, 281, 285, 294, 300, 321, 412, 419, 429, 449, 465, 510, 512, 526, 546, 547, 569], "ζ = 1": [-24, -22, 24, 46, 47, 53, 58, 65, 65, 66, 72, 72, 80, 81, 82, 99, 101, 107, 114, 122, 123, 132, 171, 182, 191, 200, 201, 213, 214, 229, 232, 239, 245, 250, 253, 254, 258, 271, 276, 287, 290, 295, 324, 412, 421, 430, 453, 465, 499, 500, 525, 546, 555, 588]}, "(0, 0, ζ)": {"ζ = 0": [-38, 0, 0, 0, 17, 34, 47, 57, 71, 73, 73, 75, 75, 77, 83, 91, 102, 104, 110, 139, 139, 145, 178, 179, 195, 197, 200, 210, 213, 230, 232, 238, 239, 256, 257, 257, 263, 266, 275, 283, 291, 297, 324, 408, 411, 446, 447, 465, 510, 519, 521, 530, 544, 586], "ζ = 1/2*": [-30, -12, 22, 35, 39, 46, 57, 58, 63, 69, 72, 74, 75, 78, 87, 90, 100, 103, 115, 134, 135, 136, 173, 180, 192, 199, 199, 210, 212, 230, 234, 236, 244, 255, 256, 258, 260, 269, 276, 284, 290, 292, 324, 415, 420, 424, 448, 464, 509, 511, 529, 537, 544, 586], "ζ = 1": [-24, -22, 24, 46, 47, 53, 58, 65, 65, 66, 72, 72, 80, 81, 82, 99, 101, 107, 114, 122, 123, 132, 171, 182, 191, 200, 201, 213, 214, 229, 232, 239, 245, 250, 253, 254, 258, 271, 276, 287, 290, 295, 324, 412, 421, 430, 453, 465, 499, 500, 525, 546, 555, 588]}}, "density_of_states": {"bin_width_cm-1": 40, "percent_of_modes": [6, 16, 13, 5, 7, 12, 13, 6, 2, 1, 4, 4, 3, 7, 1], "percent_imaginary": 1.4}, "mean_frequency_cm-1": null, "zero_point_energy_meV_per_atom": null, "vibrational_entropy_J_per_K_mol_atoms": null, "isochoric_heat_capacity_J_per_K_mol_atoms": null}, "structure": {"cell": {"a": 7.702, "b": 8.46, "c": 10.516}, "sites": [["Cs", "4e", 0, 0.25, 0.5932], ["Ba", "4a", 0, 0, 0], ["V", "4c", 0.25, 0.25, 0.25], ["F", "4e", 0, 0.25, 0.1868], ["F", "4e", 0, 0.25, 0.8711], ["F", "16j", 0.211, 0.0902, 0.3753]], "relaxed_in": "r²SCAN+U (U = 1 eV on V)", "starting_structure": "a calculated one from the Alexandria database"}, "ground_state": {"method": "r²SCAN+U", "program": "our DFT code", "energy_above_hull_meV_per_atom": 22, "magnetic_order": "antiferromagnetic"}, "notes_on_the_results": {"notes": ["There are imaginary modes at 3 of the 5 wavevectors that were calculated. The lowest calculated mode is 38i cm⁻¹ at Γ. It has 77% of its kinetic energy on F and 22% on Cs, and moves the atoms mostly along a. F moves furthest. So the crystal would distort at 0 K, unless zero-point motion prevents it. Heat can make such a structure stable, which harmonic phonons can't show.", "The sums over the modes don't count as values, since they need every mode to be real. With every imaginary mode, which is 1.4% of all, taken as a real one of the same size, the sums over the zone give a mean frequency of 224 cm⁻¹, a zero-point energy of 41.7 meV per atom, and at 298 K an entropy of 32.6 and a heat capacity of 21.9 J/(K·mol of atoms).", "The forces are those of its calculated antiferromagnetic order at 0 K."]}, "run_times": {"this_property": ["Our DFT code, r²SCAN+U single point, 78 runs (spin-polarised): from 27 s (18 atoms, 4×4×4 k-mesh) to 2.1 min (36 atoms, 32 k-points) on 16 vCPUs, summing to 97 min.", "Our DFT code, PBEsol+U single point, 4 runs (18 atoms, spin-polarised): from 16 s (16 k-points, light settings) to 23 s (3×3×3 k-mesh) on 4 vCPUs (Intel Xeon), summing to 74 s.", "Our DFT code, PBEsol+U single point (18 atoms, 5×5×5 k-mesh, spin-polarised): 26 s on 16 vCPUs (Intel Xeon).", "Our DFT code, PBEsol+U search for the lowest filling of the orbitals, 2 runs (18 atoms, 2×2×2 k-mesh, spin-polarised, light settings): 16 to 97 s each on 4 vCPUs (Intel Xeon).", "Our DFT code, PBEsol+U relaxation (18 atoms, 3×3×3 k-mesh, spin-polarised, 5 steps): 16 s on 16 vCPUs (Intel Xeon).", "Our DFT code, PBEsol+U single point with band energies, 2 runs (18 atoms, 5×5×5 k-mesh, spin-polarised): 19 s (bands at 70 k-points) and 25 s (bands at 42 k-points) on 16 vCPUs.", "Our DFT code, PBEsol+U DFPT permittivity and Born charges with their ground state (18 atoms, 48 k-points, further k-points of its own for the field's response, spin-polarised): 93 s on 16 vCPUs (Intel Xeon).", "phonopy, phonon spectrum and thermal properties from given force constants (18 atoms): 11 s on 4 vCPUs (Intel Xeon).", "phonopy, phonon density of states from given force constants (18 atoms): 4 s on 4 vCPUs (Intel Xeon).", "phonopy, phonon dispersion from given force constants (18 atoms): 1 s on 4 vCPUs (Intel Xeon).", "Together these used 27 vCPU-hours."]}}